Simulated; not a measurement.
{"formula": "BaPd3Au2", "space_group": "P6/mmm", "property": "orbital make-up of the electronic states", "method": {"name": "r²SCAN, with Löwdin's projections of the states", "program": "our DFT code", "known_error": "In our tests on 61 crystals, our DFT code and VASP agreed within 0.05 eV on a centre and 1 point on a share nine times in ten, but another choice of orbitals often changes a share by 10 to 60% of itself, and typically moves a centre by 0.1 eV, or by 0.3 for an early metal's d and 0.7 for a metal's p."}, "notes": ["Our DFT code projects the states on free atoms' orbitals, made orthogonal by Löwdin's method, and our own script averages over energy, so counts and shares are approximate.", "A shell's centre is the mean energy of the middle 80% of its filled states, over all its element's atoms, and its marks are the means around their 10% and 90% points. Its count includes its share of the bonds, so a formally empty shell has one too.", "Energies are from the Fermi level, and states are counted down to −12 eV, or −17 for Ba 5p. A shell may have gaps between its marks, so its centre is a mean and needn't be a level. Weight in a distant band can pull a mark far out, and the centre too.", "Densities of states are of both spins, and are converged to about 5%, except beside narrow peaks and in dips. Those at the Fermi level are averaged over about 0.1 eV, so beside a steep edge they take in its tail.", "The rest of the states lies in shells that aren't named, such as most elements' outer s, or in no orbital, as between the atoms. Most metals' empty p shells aren't projected on, so their neighbours' counts and shares take in part of that weight.", "The empty d shell of Ba is projected on for the shares, and not for the counts.", "The d shell of Ba is wide enough to take in part of the neighbours' states, so its weight at the Fermi level can be too high.", "These states are calculated without spin–orbit coupling, which would split Au 5d and Ba 5p."], "structure": {"cell": {"a": 5.671, "c": 4.42}, "sites": [["Ba", "1a", 0, 0, 0], ["Pd", "3g", 0.5, 0, 0.5], ["Au", "2c", "1/3", "2/3", 0]], "relaxed_in": "r²SCAN", "starting_structure": "a calculated one from the Open Quantum Materials Database"}, "values": {"filled_shells": {"Ba 5p": {"electrons_per_atom": 6.0, "centre_eV": -13.02, "lower_mark_eV": -13.1, "upper_mark_eV": -12.0}, "Pd 4d": {"electrons_per_atom": 9.5, "centre_eV": -2.0, "lower_mark_eV": -4.3, "upper_mark_eV": -0.7}, "Au 5d": {"electrons_per_atom": 9.7, "centre_eV": -4.01, "lower_mark_eV": -5.1, "upper_mark_eV": -1.8}}, "states_at_the_fermi_level_per_eV_per_atom": 0.51, "mean_states_per_eV_per_atom_in_ranges_from_the_fermi_level": {"−1.5 to 0 eV": 1.44, "−0.3 to 0 eV": 0.82, "0 to 0.3 eV": 0.29, "0 to 1.5 eV": 0.25}, "shares_at_the_fermi_level_percent": {"Pd 4d": 68, "Au 5d": 11, "Ba 5d": 4, "the rest": 18}, "states_at_the_fermi_level_per_eV_per_atom_of_its_element": {"Ba 5d": 0.11, "Pd 4d": 0.69, "Au 5d": 0.17}}, "ground_state": {"method": "r²SCAN", "program": "our DFT code", "energy_above_hull_meV_per_atom": 0, "magnetic_order": "none"}, "notes_on_the_results": {"notes": ["Within 1.5 eV of the Fermi level the density of states, per eV and atom and averaged over about 0.1 eV, is highest (2.44) at −1.40 eV. It stays above half of that from −2.98 to −0.83 eV, which reaches beyond those 1.5 eV. Within 1.5 eV of the Fermi level it is lowest (0.18) at +0.45 eV."]}, "run_times": {"this_property": ["Our DFT code, r²SCAN single point with density of states, 2 runs (6 atoms, 392 k-points, 2,940-point k-mesh for the density of states): 19 to 45 s each on 4 vCPUs (AMD EPYC).", "Of these, the runs added for the analysis of the shells (methods run: r²SCAN) used 76 vCPU-seconds.", "Of these, the runs added for the analysis of the Fermi level (methods run: r²SCAN) used 3.0 vCPU-minutes.", "A calculation may also rest on runs that weren't added for it."]}}